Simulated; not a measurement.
{"formula": "Ba2CoTeO6", "space_group": "Fm-3m", "property": "refractive index and optical absorption", "method": {"name": "r²SCAN+U by independent particles, moved to HSE06's gap, without excitons, local fields, phonons or spin–orbit coupling", "program": "dft", "known_error": "We have no test on magnets, and in our tests on 54 other crystals with direct gaps over 1.2 eV, it missed the refractive index measured below the gap by 3% on average."}, "notes": ["In a magnet one shift for all transitions is crude, and those within an ion's own shell, which colour many such crystals, are missing. Its magnetic order, with its orbitals, has less symmetry than the given structure, and so adds to any difference between polarisations. Domains, or warmth, would average that part out. If p, d or f levels of Te form a band edge, spin–orbit coupling mixes them, which can brighten a weak or forbidden transition, though not one that parity forbids.", "The onsets share the error of HSE06's gap. In our tests on 44 magnetic insulators of 3d metals, HSE06 missed the measured gap, mostly an edge of absorption, by 0.7 eV on average, and was usually too wide.", "The remaining notes are on the crystal's structure and ground state.", "In our tests on oxides, the gap in r²SCAN with a U missed measured ones by 0.5 eV on average, and was about as often too wide as too narrow.", "r²SCAN+U can choose the wrong magnetic order, or give one to a crystal that really has none."], "caution": "Some of these results are doubtful; see the notes after them.", "structure": {"cell": {"a": 8.155}, "sites": [["Ba", "8c", 0.25, 0.25, 0.25], ["Co", "4a", 0, 0, 0], ["Te", "4b", 0.5, 0.5, 0.5], ["O", "24e", 0.2622, 0, 0]], "relaxed_in": "r²SCAN+U (U = 2.3 eV on Co)", "starting_structure": "a calculated one from the Alexandria database"}, "values": {"refractive_index_at_long_wavelengths": 2.02, "electronic_permittivity": 4.07, "refractive_index_at_589_nm": 2.06, "abbe_number": 29, "onset_of_direct_absorption_at_1_per_μm_eV": 3.82, "onset_above_band_gap_eV": 0.91, "onset_of_direct_absorption_at_10_per_μm_eV": 4.61, "direct_absorption_at_589_nm_per_μm": 0, "efficiency_of_an_ideal_solar_cell_0.5_μm_thick_by_direct_absorption_percent": 0.5}, "ground_state": {"method": "r²SCAN+U", "program": "dft", "energy_above_hull_meV_per_atom": 0, "magnetic_order": "antiferromagnetic"}, "notes_on_the_results": {"notes": ["Every transition is moved up by 0.83 eV, which makes the least direct gap 3.02 eV, as in HSE06. The band gap in HSE06 is 2.91 eV, and without phonons nothing is absorbed between the two.", "The transition across r²SCAN+U's least direct gap is forbidden or nearly so: its Kane energy 2|p|²/m is under 0.01 eV. The first transition at that point whose mean Kane energy is 1 eV or more lies 0.80 eV higher.", "Direct absorption that is under 1 per μm, but can still matter in a thick piece, begins at the least direct gap of 3.02 eV.", "The polarisations' onsets lie close together: their spread, from where one reaches 1 per μm to where all do, is 0.04 eV.", "Up to 10 eV, the mean ε₂, smoothed, has a peak of 2.3 at 5.6 eV.", "Sunlight (AM1.5G) offers 2.4 mA/cm² above the band gap of 2.91 eV, of which a film 500 nm thick on a mirror, with no reflection at its front, absorbs 0.2 by direct transitions. With only the radiative loss of a perfect absorber with that gap, a film's efficiency would be 0.5%.", "The order of its spins splits polarisations that the given structure makes alike, so the spread of the onsets is unsure, and the birefringence may owe something to that order."]}, "run_times": {"this_property": ["HSE06 single point with band energies (20 atoms, 36 k-points, bands at 6 k-points, spin-polarised): 68 s on 16 vCPUs (AMD EPYC).", "r²SCAN+U single point with independent-particle optics, 2 runs (20 atoms, 216 k-points, spin-polarised): 82 s (1 k-point for the optics, 59 empty bands) and 29 min (89 empty bands) on 16 vCPUs (AMD EPYC).", "Together these used 8.5 vCPU-hours."]}}